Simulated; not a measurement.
{"step": "Ru(CH2CHCHCH2)(PhEt)* → Ru(cyclo[C(CHCH3)CHCHCHCHCH])(CH2CHCHCH2)* + H*", "covered_by": "O*, 8 in the cell, or 5.0 a nm²", "abbreviations": {"PhEt": "ethylbenzene, C8H10"}, "face": "Ru(0001)", "about": "Part of a network of reactions for the thermal atomic layer deposition of Ru on itself. The slab was cut from the crystal at rev-vdW-DF2's lattice (a = 2.711, c = 4.276 Å), and is 6.4 Å thick, with its lowest 50% of atoms held. In rev-vdW-DF2's tests of this slab with Cl, CO and an adatom, a finer k-mesh than the energies' moved an energy of adsorption by up to 0.01 eV (0.5%), a wider cell (where the site was the same) by 0.01 eV (0.6%), and more held layers by 0.07 eV (3.3%), where the percentages are of those energies' mean size.", "method": "Plane-wave PAW DFT in our DFT code. rev-vdW-DF2 made the structures and vibrations, from starts that learned potentials proposed, and r²SCAN+rVV10, optB88-vdW and RPBE are single points on those structures. optB88-vdW is close kin to rev-vdW-DF2, so their agreement shows little. RPBE has no dispersion, so it binds large fragments too weakly, to the slab and to each other. A star marks what is adsorbed. Energies are electronic, with no zero-point energy unless they say so. PET-MAD ran with D3 dispersion. The slab is Ru100, with its lowest 50 atoms held, in a cell of 1.59 nm² by 25 Å, with a dipole correction. Its k-mesh is 2×2 shifted for structures and 3×3 shifted for energies, which are extrapolated from a Gaussian smearing of 0.2 eV. Each energy had a search for lower electronic states. rev-vdW-DF2's also tested for a magnet, and the other methods have spin only where it found one. In a bond or a structure the slab's atoms are marked (s) and the layer's (l), and z is from the slab's highest atom under the layer alone. Atoms count as bonded within 1.22 times the sum of their covalent radii plus 0.1 Å, and hollows of different stacking aren't told apart. Wavenumbers are with the slab held still, so by the reduced mass the stretch of a bond to one of its atoms is too low, by up to about half where that atom is much the lighter. The layer is held still too, so the stretch of a heavy atom's bond to one of its light atoms can be several times too low. The layer's copies are spectators, and whatever the equation names is added to them. Every structure has that same count, which stay whole on the slab but are arranged anew, and its energy is taken against the layer alone, as its own search arranged it, which needn't be the lowest way. What is added can squeeze the spectators into the rest of a small cell, which can cost more than on a wide face at this coverage. Only a metal atom that is added, bare or in a complex, may bond to spectators, and not if one of its ligands is their like. Any other bond to one counts as another species, and so as another step. Whether such a layer would form, or last at a process's temperature, isn't tested here. Each reactant and product is at its lowest found, in a cell of its own with the whole layer. But Ru(CH2CHCHCH2)(PhEt)* was sought by landing the free molecule, so a lower form may lie behind a barrier. A path may pass through such a form, and the values still count from the given one.", "the_layer_alone_in_rev-vdW-DF2": {"copies_by_their_bonds": {"O to 3 Ru": 8}}, "search": "The learned potential PET-MAD began 18 scans and 40 guesses with the bonds half made, tried tops in 64 further arrangements of the spectators, and refined the lowest. A further search put DFT's top on the clean face among the spectators. DFT tried only the lowest few paths, and a lower one may exist. Moves between sites, of the spectators too, are taken to be faster than the step.", "known_errors": ["Against 15 barriers of small molecules on Ru, Rh, Ir and NiAl, derived from measurements (three are those of functionals that match molecular beams, one of them RPBE), the mean absolute error was 0.41 eV (46% of the mean size) in rev-vdW-DF2, 0.50 (55%) in r²SCAN+rVV10, 0.35 (39%) in optB88-vdW and 0.16 (18%) in RPBE. On average rev-vdW-DF2 put the 7 from the gas 0.56 eV (77%) too low, the 5 splittings on the surface 0.29 eV (31%) too low and the 3 recombinations 0.28 eV (22%) too high. In rev-vdW-DF2, 29 differences between them of over 0.2 eV (0.87 on average) were 58% off, and 86% had the right sign. So rev-vdW-DF2 missed our pass mark (0.2 eV and 25%, with differences under 50% off and 85% right in sign). RPBE met it. Trends between faces are barely tested. No measured case had a halogen, a precursor or a large ligand, or was on Mo or a silicide.", "In all 26 whole reactions that were checked against tabulated enthalpies (of metal halides, carbonyls and RuO₄), all four methods put the way from the gaseous precursor to the film too far uphill, by a mean 1.6 to 1.9 eV a molecule (47% to 57% of the mean size). Their spread doesn't show this error, and how it's shared among the steps is unknown.", "That check is of clean faces. Among spectators only two values were checked, water's binding among O on Ru and CO's barrier to burning among O on Rh (with 0.44 of a layer, against the measured 0.5), and the mean absolute error was 0.18 eV (20% of the mean size) in rev-vdW-DF2, 0.33 (37%) in r²SCAN+rVV10, 0.18 (21%) in optB88-vdW and 0.27 (30%) in RPBE. These are too few for a pass.", "A lower arrangement may exist. A fragment that is no step's reactant has seldom had such a start.", "Of 161 random states and tops on covered faces, a search twice as long from another seed found one lower by over 0.1 eV for 29 (18%), by 1.12 eV at most, and only a higher one for 25. It found one for 1 of the 2 that had none.", "In 14 random cases with no spin in the narrower cells, VASP's r²SCAN+rVV10 gave the saddles' heights over their two ends within 0.008 eV of this program's on average (1.0% of their mean size), and 0.04 eV at worst."], "outcome": "The top is a saddle that was converged on DFT's forces, with a negative curvature along its mode. DFT relaxations from its two sides gave the structures before and after it. Those could stop at 0.05 eV/Å, so either may be a shelf and no true minimum.", "top_above_the_reactants_eV": {"covered": {"rev-vdW-DF2": 0.34, "r²SCAN+rVV10": 0.44, "optB88-vdW": 0.42, "RPBE": 0.37, "range": "0.10 eV, 25% of their mean size (0.10 eV without RPBE)"}, "clean": {"rev-vdW-DF2": 0.6, "r²SCAN+rVV10": 0.56, "optB88-vdW": 0.67, "RPBE": 0.89}}, "top_above_the_free_molecule_eV": {"covered": {"rev-vdW-DF2": -2.29, "r²SCAN+rVV10": -2.7, "optB88-vdW": -2.12, "RPBE": 0.95, "range": "3.65 eV, 181% of their mean size (0.58 eV without RPBE)", "signs": "differ, but only by RPBE's"}, "clean": {"rev-vdW-DF2": -2.93, "r²SCAN+rVV10": -3.45, "optB88-vdW": -2.74, "RPBE": 0.15}}, "rise_of_the_top_from_the_clean_face_eV": {"rev-vdW-DF2": 0.64, "r²SCAN+rVV10": 0.75, "optB88-vdW": 0.62, "RPBE": 0.8, "range": "0.18 eV, 26% of their mean size (0.13 eV without RPBE)", "signs": "agree"}, "entrance": "PET-MAD pressed the molecule through the layer onto the slab and lifted it off in several ways, and DFT relaxed only the highest point of the lowest one or two, with the height of its centre held and springs that keep its bonds from stretching far, which can raise it. A point whose layer then moved by over 0.8 Å is passed over, so the easiest way in may be lower. It lay 3.1 Å from the slab, and at -0.64 eV against the free molecule in rev-vdW-DF2. So no clear barrier over the gas was seen, but the potential may hide one further in.", "rates": {"about": "By transition-state theory, at kT/h over the highest in free energy of the top and the two sides, with no tunnelling, diffusion or count of equivalent paths. Where two fragments meet, a constant is per site, and is to be multiplied by both coverages. The adsorbate's atoms vibrate harmonically on a rigid slab, with imaginary modes and those under 50 cm⁻¹ raised to that, which understates the entropy of what is loosely bound. They leave out the layer's own vibrations and the entropy of its arrangements. The products apart have no energy here, so no rise to them is counted.", "°C": [200, 300, 400], "forward": {"rev-vdW-DF2_zero_point_change_to_the_top_eV": -0.09, "rev-vdW-DF2_prefactor_over_the_top_at_300_°C_per_s": "9.1e+12", "log10_rate_constant_per_s": {"rev-vdW-DF2": [10.2, 10.8, 11.2], "r²SCAN+rVV10": [9.2, 10.0, 10.5], "optB88-vdW": [9.4, 10.1, 10.6], "RPBE": [9.9, 10.5, 11.0], "range": [1.0, 0.8, 0.7], "range_without_RPBE": [1.0, 0.8, 0.7]}}, "from_the_gas": {"about": "Of an ideal gas that is trapped at every collision, and then either leaves or takes this step, on 15 sites a nm². It assumes a free way to where the path begins, which may be a ready hole in the layer, so the real chance may be orders of magnitude lower.", "collisions_per_site_and_s_at_10_Pa": [5000.0, 4500.0, 4200.0], "log10_chance_per_collision_if_the_way_in_is_free": {"rev-vdW-DF2": [0.0, 0.0, 0.0], "r²SCAN+rVV10": [0.0, 0.0, 0.0], "optB88-vdW": [0.0, 0.0, 0.0], "RPBE": [-14.8, -13.2, -12.0], "range": [14.8, 13.2, 12.0], "range_without_RPBE": [0.0, 0.0, 0.0]}}}, "in_rev-vdW-DF2": {"apart": {"Ru(CH2CHCHCH2)(PhEt)*": "Ru to 4 Ru; C to 2 Ru (×2); C to 1 Ru (×2); H to 1 Ru"}, "along_the_path": {"before": {"eV_against_the_top_on_the_structures_mesh": -0.21, "parting_C16–H18_Å": 1.16, "bonded": "Ru to 3 Ru; H to 1 Ru; C to 1 Ru (×5)"}, "top": {"eV_against_the_top_on_the_structures_mesh": 0.0, "parting_C16–H18_Å": 1.5, "bonded": "Ru to 3 Ru; C to 1 Ru (×5); H to 1 Ru"}, "after": {"eV_against_the_top_on_the_structures_mesh": -0.43, "parting_C16–H18_Å": 2.29, "bonded": "Ru to 3 Ru; C to 1 Ru (×5); H to 3 Ru"}}, "at_the_top": {"bonds_to_the_slab_Å": {"Ru1–Ru(s)": [2.47, 2.61, 2.94], "C16–Ru(s)": [2.31], "H18–Ru(s)": [1.69], "C20–Ru(s)": [2.14], "C22–Ru(s)": [2.36], "C24–Ru(s)": [2.23], "C28–Ru(s)": [2.25]}, "own_bonds_Å": {"Ru1–C2": 2.17, "Ru1–C5": 2.17, "C2–C5": 1.43, "Ru1–C7": 2.23, "C5–C7": 1.42, "Ru1–C9": 2.26, "C7–C9": 1.41, "C12–C16": 1.53, "C16–C19": 1.48, "C19–C20": 1.45, "C20–C22": 1.46, "C22–C24": 1.44, "Ru1–C26": 2.19, "C24–C26": 1.48, "C19–C28": 1.47, "C26–C28": 1.47}, "bader_charge_e": -0.13, "bader_charges_e": {"Ru1": 0.45, "C2": -0.15, "C5": -0.09, "C7": -0.08, "C9": -0.13, "C12": 0.03, "C16": -0.1, "C19": -0.08, "C20": -0.12, "C22": -0.13, "C24": -0.1, "C26": -0.08, "C28": -0.15}, "work_function_eV": {"the_layer_alone": 5.69, "with_it": 4.53}, "wavenumbers_cm-1": "844i 54 65 94 99 106 124 129 159 168 192 228 262 270 278 294 296 330 365 377 394 412 464 473 500 537 561 566 613 614 715 721 747 795 814 822 837 857 879 888 909 928 932 942 946 954 988 1007 1035 1045 1046 1075 1109 1116 1155 1167 1209 1238 1264 1289 1328 1352 1360 1363 1365 1393 1425 1433 1442 1444 1466 1793 2928 2932 2936 2986 2994 3000 3018 3025 3032 3043 3049 3063 3064 3096 3104", "to_the_nearest_spectators_Å": ["H13–O(l) 2.53", "H3–O(l) 2.56", "H17–O(l) 2.58"], "structure_Å": "Ru1 0.00 0.00 1.99; C2 -1.51 1.18 3.00; H3 -1.49 2.27 2.88; H4 -2.49 0.73 2.80; C5 -0.65 0.60 3.98; H6 0.02 1.23 4.58; C7 -0.48 -0.81 4.01; H8 0.31 -1.23 4.63; C9 -1.16 -1.62 3.07; H10 -2.20 -1.41 2.79; H11 -0.88 -2.67 2.97; C12 4.73 -4.00 3.19; H13 5.72 -3.77 2.77; H14 4.64 -3.51 4.17; H15 4.69 -5.09 3.34; C16 3.59 -3.55 2.28; H17 2.62 -3.94 2.62; H18 3.87 -4.67 1.33; C19 3.50 -2.10 2.01; C20 4.67 -1.24 2.00; H21 5.60 -1.61 2.44; C22 4.47 0.20 1.97; H23 5.36 0.82 2.20; C24 3.18 0.81 2.16; H25 3.18 1.84 2.53; C26 2.09 -0.06 2.65; H27 1.91 0.09 3.72; C28 2.19 -1.47 2.21; H29 1.49 -2.17 2.68; Ru(s) 0.79 1.00 -0.13; Ru(s) -0.63 -1.41 -0.11; Ru(s) -1.83 0.97 -0.09; Ru(s) 3.55 -3.73 -0.03; Ru(s) 4.86 -1.36 -0.13; Ru(s) 3.49 0.94 -0.05; Ru(s) 2.07 -1.40 -0.03; O(l) 7.55 -3.02 1.18; O(l) -1.93 4.15 1.20; O(l) 0.82 -5.18 1.25"}}, "notes": ["In RPBE the reactant lies above the free molecule at this structure, so barriers and rates from that state mean little there."], "doubts": ["Some of these results are doubtful; see the notes after them."], "notes_on_the_results": {"doubts": ["Ru(CH2CHCHCH2)(PhEt)* has a pose 0.24 eV lower in rev-vdW-DF2 that counts as broken, though its Ru–C distance is only 2.70 Å, so its energy depends on where a bond is taken to end.", "In rev-vdW-DF2 1 of 7 starts of Ru(CH2CHCHCH2)(PhEt)* didn't stay as they were. The lowest of those became Ru(CH2CHCHCH2)* + PhEt*, 0.24 eV below the given state, which may be short-lived.", "Ru(CH2CHCHCH2)(PhEt)* on the clean face is 0.16 eV higher in rev-vdW-DF2 in the lowest pose found with no bond past the usual limit."]}, "run_times": ["a search for a fragment's layers with the learned potential PET-MAD (137 atoms): 3,325 s on 16 vCPUs (AMD EPYC).", "anneals by molecular dynamics, and relaxations with a learned potential, and not DFT (108 atoms): 91 s on one shared H100.", "relaxations with a learned potential, and not DFT (108 atoms): 1 s on one shared H100.", "rev-vdW-DF2 relaxation of a slab in our DFT code, 4 runs (108 atoms): 76 to 169 s each on 16 vCPUs (AMD EPYC).", "rev-vdW-DF2 single point on a slab in our DFT code, with a search for lower electronic states, 3 runs (108 atoms): 48 to 730 s each on 16 vCPUs (AMD EPYC).", "a search for a fragment's poses with the learned potential PET-MAD (129 atoms): 1,349 s on 16 vCPUs (AMD EPYC).", "a search for a step's saddles with the learned potential PET-MAD, 3 runs (129 to 137 atoms): 512 to 1,483 s each on 16 vCPUs (AMD EPYC, Intel Xeon).", "a search for a fragment's poses among spectators with the learned potential PET-MAD (137 atoms): 1,127 s on 16 vCPUs (AMD EPYC).", "rev-vdW-DF2 search for a saddle and its ends in our DFT code, with the learned potential PET-MAD choosing the steps, 3 runs (137 atoms): 1,090 to 3,030 s each on 16 vCPUs (AMD EPYC, Intel Xeon).", "r²SCAN+rVV10 single point on a slab in our DFT code, with a search for lower electronic states, 2 runs (108 to 137 atoms): 403 to 763 s each on 16 vCPUs (AMD EPYC, Intel Xeon).", "optB88-vdW single point on a slab in our DFT code, with a search for lower electronic states, 2 runs (108 to 137 atoms): 111 to 140 s each on 16 vCPUs (AMD EPYC).", "RPBE single point on a slab in our DFT code, with a search for lower electronic states, 2 runs (108 to 137 atoms): 74 to 151 s each on 16 vCPUs (AMD EPYC).", "a run of our DFT code that needed more memory (137 atoms): 1,006 s on 16 vCPUs (Intel Xeon).", "rev-vdW-DF2 single point on a slab in our DFT code, with a search for lower electronic states (137 atoms): 539 s on 32 vCPUs (AMD EPYC).", "rev-vdW-DF2 force constants of an adsorbate by finite differences in our DFT code, 5 runs (137 atoms): 1,265 to 3,306 s each on 16 vCPUs (AMD EPYC, Intel Xeon)."]}